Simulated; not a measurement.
{"subject": "Segregation of S in place of Cu to the coincidence interface of Al-terminated θ-CuAl2(001) with O-terminated α-quartz SiO2(0001)", "series": ["Guests in place of Cu at the coincidence interface of Al-terminated θ-CuAl2(001) with O-terminated α-quartz SiO2(0001), in which the guest changes", "S in place of Cu at the interfaces of CuAl2 (θ phase), in which the other material or the faces that meet changes"], "method": "Plane-wave PAW r²SCAN, at a cutoff of 540 eV, with no spin–orbit coupling, zero-point energy or entropy. The periodic cell has 175 sites and one guest for every 1.08 nm² of the interface, 8.5 Å from its images. Its size is fixed, and its second interface, whose atoms are held, is 12.2 Å away across the CuAl2. The learned potential PET-MAD proposed forms at the interface from 35 starts. r²SCAN relaxed 6 of those forms, mostly the likeliest to be lowest. The perfect crystal, in a cell of 96 sites, was searched likewise. Throughout, the perfect crystal included, the guest replaces one Cu atom. It may prefer another sort of site, which isn't compared here. A guest beside a vacancy wasn't tried, and a large one may lie lower there. Nor was it tried on the sites of the SiO2 or inside that, where it may lie lower. Relaxations ran to 0.015 eV/Å, looser than the program's default, on 4 k-points with a Gaussian smearing of 0.25 eV. Each energy is a single point on 22 k-points, at a smearing of 0.15 eV, with a search for lower electronic states, extrapolated to no smearing. In those the program solves a few k-points and interpolates to the rest, which isn't its default, and the search's trials take a coarser mesh. The other cells' meshes are about as dense. The other methods are such single points on r²SCAN's lowest structures, scaled to their own volume of CuAl2: PBEsol (510 eV, lengths × 1.0011) and RPBE (510 eV, lengths × 1.0199). Neighbours are an element's atoms up to 1.25 times as far as its nearest. A Bader charge is left out where the program warned that the basins are ill-defined. A segregation energy is a form's energy less that of the guest's lowest form in the perfect crystal, so a negative one means that the interface binds it. Whether the guest would dissolve or precipitate isn't tested.", "known_errors": "In our tests on 6 cases at interfaces, twice the area moved the lowest segregation energy by 0.04 eV on average (8% of the mean size, and at most 0.11 eV), and the change in the work of separation by 0.07 eV on average (8% of the mean size, and at most 0.18 eV). Harder searches on other potentials found a form over 0.05 eV lower, in the bulk or at the interface, in none of 20 random cases, and on the faces in 4 of 20. None of those tests had a compound wire or SiO2. ", "lab_check": "Too few measurements could be compared to pass or fail our segregation energies at interfaces. Against the only one, a loosely measured enthalpy at Al's interface with Al₂O₃, r²SCAN bound the guest too weakly, by 57% of the measured size.", "clean_interface": {"method": "r²SCAN", "surface_cells_of_wire_and_partner": [3, 5], "angle_between_their_shortest_lattice_vectors_deg": 15.0, "wire_strain_percent": 0, "partner_principal_strains_percent": [3.5, -0.4], "wire_thickness_A": 12.2, "partner_thickness_A": 10.4, "wire_atoms_in_a_full_layer": 18, "wire_atoms_added_at_the_interface": 0, "wires_outer_layers": [{"atoms": 18, "spacing_from_the_partners_first_layer_A": 1.9}], "pairs_across_the_interface": {"Al-O": {"shortest_A": 1.76, "within_2.24_A": {"pairs_per_nm2": 16.7, "mean_A": 1.89}}, "Al-Si": {"shortest_A": 2.87}, "Cu-O": {"shortest_A": 3.07}, "Cu-Si": {"shortest_A": 4.09}}, "work_of_separation_J_m2": 5.77, "work_of_adhesion_against_a_perfect_face_J_m2": 5.77, "work_of_parting_one_layer_within_the_wire_J_m2": 2.42, "bonds_that_the_partners_bare_face_formed_A": {"O-O": [1.45, 1.6, 1.61, 1.61]}, "partner": "Every layer of it has distorted, by 0.38 to 1.07 Å.", "found_by": "learned potentials' searches over translations and the number of the wire's formula units, with the lowest forms relaxed in r²SCAN. The orientation and termination were chosen, and the interface was kept sharp."}, "in_the_perfect_crystal": [{"form": "off its site, with one Cu site left empty 2.8 Å away", "r²SCAN": {"site_without_the_guest": {"neighbours": "2 Cu at a mean 2.40 Å and 8 Al at a mean 2.56 Å", "Voronoi_volume_A3": 12.1}, "guest_off_that_site_A": 2.8, "guest_to_neighbours_A": {"Al": [2.24, 2.24, 2.31, 2.31]}, "guest_Voronoi_volume_A3": 15.3, "largest_move_of_the_host_A": 0.62, "guest_Bader_charge_e": -1.89}}], "at_the_interface": [{"form": "in place of Cu, 0.9 Å from the plane (the roomiest site)", "such_places_per_nm2": 0.93, "r²SCAN": {"site_without_the_guest": {"neighbours": "8 Al at a mean 2.65 Å, 1 Cu at a mean 2.55 Å and 3 O at a mean 3.52 Å", "Voronoi_volume_A3": 15.7}, "guest_off_that_site_A": 1.23, "guest_to_neighbours_A": {"Al": [2.25, 2.25, 2.51], "O": [2.99, 3.18, 3.34, 3.36, 3.47, 3.48, 3.64, 3.65]}, "guest_Voronoi_volume_A3": 19.5, "largest_move_of_the_host_A": 0.68, "guest_Bader_charge_e": -1.65, "segregation_energy_eV": -2.39}}, {"form": "in place of Cu, 1.1 Å from the plane", "such_places_per_nm2": 0.93, "r²SCAN": {"site_without_the_guest": {"neighbours": "7 Al at a mean 2.59 Å and 1 Cu at a mean 2.58 Å", "Voronoi_volume_A3": 15.6}, "guest_off_that_site_A": 0.95, "guest_to_neighbours_A": {"Al": [2.25, 2.4, 2.52, 2.61]}, "guest_Voronoi_volume_A3": 18.5, "largest_move_of_the_host_A": 0.59, "segregation_energy_eV": -2.11}}, {"form": "in place of Cu, 1.2 Å from the plane", "such_places_per_nm2": 0.93, "r²SCAN": {"site_without_the_guest": {"neighbours": "7 Al at a mean 2.58 Å, 1 Cu at a mean 2.49 Å and 4 O at a mean 3.64 Å", "Voronoi_volume_A3": 15.2}, "guest_off_that_site_A": 1.06, "guest_to_neighbours_A": {"Al": [2.23, 2.28, 2.45, 2.61], "O": [2.82, 3.05, 3.3, 3.38]}, "guest_Voronoi_volume_A3": 18.4, "largest_move_of_the_host_A": 0.49, "guest_Bader_charge_e": -1.75, "segregation_energy_eV": -2.01}}, {"form": "in place of Cu, 1.6 Å from the plane", "such_places_per_nm2": 0.93, "r²SCAN": {"site_without_the_guest": {"neighbours": "1 Cu at a mean 2.37 Å, 7 Al at a mean 2.46 Å and 3 O at a mean 3.41 Å", "Voronoi_volume_A3": 12.9}, "guest_off_that_site_A": 1.01, "guest_to_neighbours_A": {"Al": [2.22, 2.49, 2.56, 2.57, 2.59], "O": [2.86, 2.97, 3.25]}, "guest_Voronoi_volume_A3": 17.0, "largest_move_of_the_host_A": 0.65, "segregation_energy_eV": -1.29}}, {"form": "in place of Cu, 1.5 Å from the plane", "such_places_per_nm2": 0.93, "r²SCAN": {"site_without_the_guest": {"neighbours": "8 Al at a mean 2.51 Å, 1 Cu at a mean 2.43 Å and 3 O at a mean 3.39 Å", "Voronoi_volume_A3": 12.6}, "guest_off_that_site_A": 0.98, "guest_to_neighbours_A": {"Al": [2.27, 2.27, 2.37, 2.41], "O": [2.77, 2.99, 3.17, 3.41]}, "guest_Voronoi_volume_A3": 16.4, "largest_move_of_the_host_A": 0.64, "segregation_energy_eV": -0.76}}, {"form": "in place of Cu, 2.4 Å from the plane (the tightest site)", "such_places_per_nm2": 0.93, "r²SCAN": {"site_without_the_guest": {"neighbours": "1 Cu at a mean 2.30 Å, 8 Al at a mean 2.48 Å and 2 O at a mean 3.10 Å", "Voronoi_volume_A3": 11.6}, "guest_off_that_site_A": 0.53, "guest_to_neighbours_A": {"Cu": [2.29], "Al": [2.34, 2.36, 2.38, 2.42, 2.59], "O": [2.83, 3.05]}, "guest_Voronoi_volume_A3": 13.4, "largest_move_of_the_host_A": 0.43, "segregation_energy_eV": -0.37}}], "lowest_form": {"segregation_energy_eV": {"r²SCAN": -2.39, "PBEsol": -2.25, "RPBE": -2.11}, "agreement": "The methods agree on the sign. In r²SCAN, PBEsol and RPBE the interface binds the guest. They span 0.28 eV, or 12% of the largest."}, "cohesion": {"method": "The cell is parted between its two materials by 13 Å of vacuum, with a dipole correction, and relaxed. The change in the work of separation is the guest's energy on the faces less that in its lowest form at the interface (Rice and Wang's measure), so a positive one strengthens it and a negative one embrittles it. This is ideal brittle parting, with no plasticity, and it matters only as far as the guest gathers there. r²SCAN relaxed 1 of the potential's forms on the faces. The two materials stay joined at the cell's second interface.", "lab_check": "This sort missed its lab check, of the sign of a guest's effect on adhesion. With the guest in the lowest form that counted on either face, r²SCAN (in some cases r²SCAN+rVV10) had the right sign in 12 of 13 cases where it lowers a measured adhesion, and in 6 of 11 where it raises one (3 of 11 before we found values on oxides' faces unsound, and stopped counting them). With the guest kept on the wire's face those were 9 of 13 and 9 of 11. Most of the measurements are loose, and a bare face can be far more reactive than a real one.", "doubts": ["The bare oxygen-rich face is far more reactive than a real one, and the lowest way of pairing its oxygens wasn't searched for.", "Some of these results are doubtful; see the notes after them."], "with_the_guest_on_the_face_of_the_wire": {"form": "1.0 Å beyond the outermost plane of the face of CuAl2, with one Cu site left empty 2.0 Å away", "r²SCAN": {"site_without_the_guest": {"neighbours": "1 Cu at a mean 2.45 Å and 8 Al at a mean 2.54 Å", "Voronoi_volume_A3": 13.7}, "guest_off_that_site_A": 2.0, "guest_to_neighbours_A": {"Al": [2.44, 2.44, 2.51, 2.52]}, "largest_move_of_the_host_A": 0.1, "change_in_work_function_eV": 0.11, "segregation_energy_eV": -2.15}, "change_in_work_of_separation_eV_per_guest": {"r²SCAN": 0.25, "PBEsol": 0.09, "RPBE": 0.09}, "at_this_coverage": {"r²SCAN": {"J_m2": 0.04, "percent_of_the_clean_work": 0.6}}, "agreement": "The methods agree on the sign. In r²SCAN, PBEsol and RPBE it raises the work of this parting, which may not be the easiest. They span 0.16 eV, or 64% of the largest."}, "with_the_guest_on_the_face_of_the_other_material": "No value is given. That parting may be the easier one.", "notes_on_the_results": {"doubts": ["In r²SCAN, PBEsol and RPBE, on the faces, the cell without the guest is magnetic, and the guest can change its moments.", "The clean CuAl2 parts more easily within itself, so this isn't where the joint would break, and its own atoms may also gain by staying on the other face.", "So its faces are metastable, and the value of a guest that disturbs them is unsure by up to about 2.6 eV."]}}, "structure": {"about": "The lowest form at the interface, relaxed in r²SCAN, in Å, from the guest outwards. The interface is normal to z.", "cell": [[6.001, 6.001, 0.0], [-12.001, 6.001, 0.0], [0.117, 0.661, 22.618]], "atoms": "S 0.00 0.00 0.00; Al -1.50 1.46 0.81; Al 2.11 0.73 0.27; Al -0.55 1.03 -2.23; O 2.60 -0.78 1.25; O -0.37 2.81 1.45; Al 2.02 -2.47 0.51; O -1.27 -2.81 1.29; O 2.12 2.13 1.50; Al -0.42 -3.35 -0.32; O -0.64 -1.14 3.21; O -2.24 1.27 2.35; Cu -2.70 2.04 -1.14; Al 2.42 0.03 -2.63; Si 0.85 2.43 2.49; Al -1.68 -1.99 -2.48; O 0.63 1.13 3.40; O 1.20 -2.77 2.05; Si -0.29 -2.58 2.58; Al -3.67 -0.18 0.07; Cu 0.33 -0.90 -3.56; Al 1.39 -2.70 -2.23; Al -2.91 -2.56 0.51; Al 1.38 3.00 -2.42; Cu 3.48 1.83 -1.32; Al -0.80 4.16 0.29; Si 0.04 -0.12 4.25; Al -3.54 0.03 -2.60; Si 3.87 -0.96 2.29; Si -3.74 1.08 2.80; Cu -2.59 2.13 -3.61; O -4.65 0.60 1.52; Al -1.53 4.06 -2.38; Al 4.96 0.14 -0.28; Al -1.69 0.06 -4.74; O 3.86 0.27 3.31; O 1.16 3.72 3.35; Al 1.26 1.20 -4.85; Cu 3.42 -3.77 -1.01; O 1.22 -0.93 5.03; O -0.62 -3.66 3.74; O 5.08 -1.00 1.20; Al 4.37 -1.88 -2.44; O -3.70 -0.03 3.97; O -1.02 0.43 5.32; Al 1.59 -5.20 -0.13; Cu 3.36 2.07 -3.77; O 3.92 -2.37 3.03; Al -3.72 4.07 -0.28; Al 2.36 -1.88 -4.79; Cu -5.54 -0.78 -1.33; Al -0.63 -2.94 -4.93; Al -0.60 3.10 -4.87; Al 5.44 -2.59 0.04; O -4.37 2.47 3.39; Cu 0.34 -0.90 -5.98; Al -4.72 2.94 -2.65; Cu 3.31 -3.87 -3.55; Al -6.17 0.88 0.51; O -2.76 4.55 3.40; Al 5.56 1.22 -2.77; Al -3.58 -1.86 -4.90; O -2.49 2.67 5.21; O 2.40 -3.33 4.93; Si 3.55 -3.69 3.88; O 3.09 -4.87 2.87; Si 4.59 1.16 4.46; Al 4.28 0.02 -4.90; Si 1.73 -2.21 5.89; Si -4.57 -1.23 4.55; Si -1.86 1.52 6.15; Si -3.56 3.50 4.34; Si -2.66 5.67 2.25; O 3.49 1.74 5.48; Cu 6.52 -1.00 -1.53; Cu -5.63 -0.89 -3.71; Al -4.66 1.16 -4.91; Cu -2.68 2.17 -6.08; Al 1.34 -4.84 -4.88; O -3.80 -1.96 5.74; Al -0.72 1.08 -7.04; Al -6.68 1.10 -2.44; O 0.54 -2.99 6.66; O -7.22 -0.42 1.47; Al -3.57 4.20 -4.90; Cu 3.30 2.15 -6.27; Al 2.42 -0.03 -7.01; Cu 6.38 -0.91 -3.81; O -0.86 2.30 7.14; O -3.04 0.69 6.91; Al -1.78 -1.70 -7.20; O 5.64 0.21 5.21; O 2.85 -1.67 6.93; Si 2.90 2.82 6.53; O -5.98 -0.61 5.01; Al 5.40 -3.01 -4.80; Cu 3.33 -3.89 -6.02; O 1.77 2.11 7.43; Al 1.19 3.08 -7.22; Al 1.36 -2.86 -7.30; O -1.91 -2.55 7.45; O -4.62 4.25 5.29; Al -3.69 0.25 -7.38; O 8.24 -0.58 1.07; Cu -5.63 -0.84 -6.10; Si -0.38 -2.71 7.97; Cu 0.31 -0.84 -8.43; Al -1.72 4.30 -7.10; Si 0.35 2.29 8.20; Al 4.43 -1.99 -7.03; O -7.12 1.79 4.64; O 0.31 -1.39 8.60; Si -6.63 0.68 5.71; O -5.57 1.43 6.67; Al 8.53 -0.01 -2.56; Cu 6.38 -0.86 -6.16; Si -4.35 1.21 7.73; Si 4.07 -1.27 7.88; Si 6.51 -0.73 6.18; Al 5.42 1.18 -7.10; Al -7.67 0.12 -4.88; O 5.47 -1.54 7.13; Al -4.73 3.15 -7.26; O 3.97 0.26 8.36; Cu -2.59 2.51 -8.56; O 0.11 1.11 9.25; Al 2.26 -5.77 -7.29; O -3.83 2.55 8.42; Al -0.29 1.53 -9.54; Cu 3.59 1.18 -8.95; O 0.34 3.68 9.00; Al 3.30 -1.26 -9.13; Si 0.27 -0.38 9.86; O -0.39 -3.88 9.08; Cu 3.30 -3.79 -8.62; Al -0.42 -3.55 -9.36; O 3.43 -4.43 8.32; O -4.93 0.17 8.80; Cu 1.73 2.76 -9.55; Al -6.75 1.12 -7.48; O -7.94 0.05 6.40; Si -2.98 6.17 7.61; Al -1.30 -0.97 -10.17; O 7.50 0.19 7.06; O -2.81 4.95 8.63; O 4.03 -2.11 9.31; Cu -5.68 -0.93 -8.62; Cu 1.49 -2.40 -10.00; Si 4.51 1.07 9.66; Al -4.73 1.66 -9.55; Si -3.57 3.77 9.45; O -1.00 -0.82 10.74; Cu -2.53 1.14 -10.55; O 1.59 -0.32 10.81; Si 3.62 -3.69 9.72; Al -3.92 -0.84 -10.31; O 3.31 1.84 10.43; Cu 5.46 -2.69 -9.28; Al 2.09 0.47 -10.90; Si -5.28 -1.02 9.84; O -2.54 3.42 10.65; Al -1.85 3.74 -10.71; Al 5.54 -0.28 -10.10; Al 1.91 -5.00 -10.28; O 2.37 -3.90 10.66; O -4.03 -1.19 10.83; Cu -2.30 -3.16 -10.95; O -5.00 4.23 9.95; O 5.19 0.01 10.72; Cu 7.65 -1.54 -9.50; Al 5.54 -1.92 10.82; Cu -8.28 -0.38 -9.12; O -6.57 -0.58 10.79; Al -6.69 0.31 -10.73; O -6.98 2.15 10.57"}, "run_times": ["relaxations with the learned potential PET-MAD, which propose the guest's sites, 3 runs (96 to 175 atoms): 96 to 718 s each on 16 vCPUs (AMD EPYC, Intel Xeon).", "r²SCAN relaxation, 19 runs (96 to 175 atoms): 70 to 503 s each on 8 vCPUs (AMD EPYC, Intel Xeon).", "r²SCAN single point, with a search for lower electronic states, in the DFT code, 2 runs (96 atoms): 303 to 631 s each on 8 vCPUs (AMD EPYC, Intel Xeon).", "PBEsol stresses of the perfect crystal, for its lattice, in the DFT code (6 atoms): 51 s on 16 vCPUs (AMD EPYC).", "PBEsol single point, with a search for lower electronic states, in the DFT code, 2 runs (96 atoms): 135 to 140 s each on 8 vCPUs (AMD EPYC).", "RPBE stresses of the perfect crystal, for its lattice, in the DFT code (6 atoms): 49 s on 16 vCPUs (AMD EPYC).", "RPBE single point, with a search for lower electronic states, in the DFT code, 2 runs (96 atoms): 136 to 184 s each on 8 vCPUs (AMD EPYC).", "r²SCAN single point, with a search for lower electronic states, in the DFT code, 2 runs (175 atoms): 40 to 96 s each on one H100.", "r²SCAN single point, with a search for lower electronic states, in the DFT code, 6 runs (175 atoms): 613 to 1,009 s each on 16 vCPUs (AMD EPYC).", "PBEsol single point, with a search for lower electronic states, in the DFT code (175 atoms): 357 s on 16 vCPUs (AMD EPYC).", "PBEsol single point, with a search for lower electronic states, in the DFT code, 3 runs (175 atoms): 20 to 58 s each on one H200.", "RPBE single point, with a search for lower electronic states, in the DFT code (175 atoms): 314 s on 16 vCPUs (AMD EPYC).", "RPBE single point, with a search for lower electronic states, in the DFT code (175 atoms): 30 s on one H100.", "r²SCAN relaxation (175 atoms): 36 s on one H200.", "r²SCAN relaxation, 2 runs (175 atoms): 1,106 to 2,661 s each on 16 vCPUs (Intel Xeon).", "r²SCAN single point, with a search for lower electronic states, in the DFT code (175 atoms): 85 s on one H200.", "RPBE single point, with a search for lower electronic states, in the DFT code, 2 runs (175 atoms): 57 s each on one H200."]}